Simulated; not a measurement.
{"material": "amorphous In₅₈Zn₂₄Ga₁₈ oxide", "family": "amorphous oxide semiconductors", "design": {"base": "In", "second": "Zn", "second_percent": 24, "third": "Ga", "third_percent": 18, "fourth": null, "fourth_percent": 0}, "nominal_atomic_percent": {"Ga": 7.56, "In": 24.37, "O": 57.98, "Zn": 10.08}, "method": "One cell of this glass, which learned potentials quenched from the melt and DFT then relaxed. One cell's values scatter about the glass's. Springs kept the hot anions from pairing. So fast a quench leaves more disorder than a real glass has, and the composition may really crystallise or unmix. VASP then calculated the cells in r²SCAN+rVV10 at one k-point, without spin. A cell counts as relaxed if no force is over 0.15 eV/Å. A learned potential proposes how the ions follow a strain or a field, and directions in which it slides are pinned. That can leave one cell's modulus a fifth too high. The moduli are Voigt's averages, an upper bound. Neighbours are counted within 1.32 times the cation's usual distance to its three nearest anions, and their means are over the cations. The mean bond length averages each kind of bond's median. The formation energy is from the elements' crystals and molecules, whose runs had their own cutoff and k-meshes, with no correction. The electrons' responses are plain r²SCAN's. ε∞ is from our DFT code, by perturbation theory on a 3×3×3 mesh, with the cells as VASP had relaxed them. The ions' part of κ is VASP's, with Born charges from a finite field at one k-point. The spectrum is VASP's, of independent electrons on a 3×3×3 mesh, with the empty bands raised by HSE06's shift. Tauc's line is fitted where α is 30,000 to 200,000 per cm, and no gap is given where it ends well below the cells' lowest transitions. The index is at 633 nm, from our DFT code's ε∞, with that spectrum's dispersion.", "check_against_measurements": {"summary": "Against measurements on dense films and bulk glasses of oxides and oxynitrides, this method's mean error, and its root-mean-square error in a change, were: density 1% low and 5% (45 cases); Young's modulus 18% low and 21% (29 cases); index 1% high and 3% (34 cases); dielectric constant κ 3% low and 37% (76 cases); Tauc gap 13% low and 23% (31 cases, and 1 with no value). Over amorphous materials of all sorts, they were 1% high and 2% for 50 bond lengths, and 1% high and 13% for 53 coordination numbers. No formation energy or thermal conductivity was compared. Those cases had ε∞ from VASP's finite field at one k-point, so the index and κ with our DFT code's ε∞ haven't been compared with measurements.", "properties": {"density": {"bar": "met", "least_change_taken_as_resolved": "12%"}, "Young's modulus": {"bar": "missed, with an error in a change of 21% (23% among films), against a bar of 11% and 64% for predicting no change", "least_change_taken_as_resolved": "26%"}, "refractive index": {"bar": "missed, with an error in a change of 4.1% among films, against a bar of 3.5% and 19% for predicting no change", "least_change_taken_as_resolved": "7%"}, "dielectric constant κ": {"bar": "missed, with an error in a change of 37% (45% among films), against a bar of 15% and 90% for predicting no change", "least_change_taken_as_resolved": "57%"}, "mean bond length": {"bar": "missed, with an error in a change of 2.7% among films, against a bar of 2% and 22% for predicting no change", "least_change_taken_as_resolved": "4%"}, "mean coordination number": {"bar": "missed, with an error in a change of 13% (15% among films), against a bar of 10% and 69% for predicting no change", "least_change_taken_as_resolved": "17%"}}}, "atoms_in_the_cell": {"Ga": 7, "In": 25, "O": 58, "Zn": 10}, "density_g_per_cm3": 6.367, "youngs_modulus_gpa": 105.391, "mean_coordination": 5.048, "mean_bond_length_angstrom": 2.082, "formation_energy_ev_per_atom": -1.771, "static_dielectric_constant": 15.179, "refractive_index": 2.148, "bulk_modulus_gpa": 111.66, "shear_modulus_gpa": 39.246, "electronic_dielectric_constant": 4.337, "hse06_gap_between_levels_at_gamma_ev": 2.264, "failures": [], "structure_from_the_learned_potential": {"cubic_cell_side_angstrom": 10.922, "positions_angstrom": {"Ga": [[4.227, 4.499, 1.892], [9.897, 9.22, 0.776], [5.942, 8.971, 4.157], [2.698, 6.362, 0.172], [4.957, 3.022, 8.103], [7.651, 0.57, 0.681], [6.738, 0.356, 7.614]], "In": [[2.097, 9.206, 5.18], [10.773, 6.53, 6.148], [4.76, 8.988, 7.517], [8.201, 6.296, 3.86], [1.209, 0.283, 1.384], [8.853, 6.882, 9.206], [3.469, 9.133, 2.092], [7.471, 3.71, 1.54], [0.607, 5.181, 9.015], [6.314, 6.237, 6.693], [1.113, 8.871, 9.085], [4.918, 3.922, 4.761], [9.782, 9.376, 3.783], [2.703, 2.979, 10.145], [7.183, 0.868, 4.093], [4.602, 1.451, 2.129], [4.616, 10.67, 10.259], [1.816, 1.147, 4.374], [10.698, 1.574, 9.39], [3.236, 6.235, 7.685], [10.117, 0.867, 6.419], [5.73, 5.51, 9.828], [8.043, 3.4, 8.803], [6.643, 8.12, 1.015], [0.686, 6.711, 2.712]], "O": [[2.264, 7.42, 1.597], [3.254, 3.052, 1.247], [0.762, 2.437, 5.649], [0.669, 4.72, 2.957], [7.989, 9.69, 0.928], [0.108, 10.335, 5.182], [3.221, 9.771, 8.917], [1.322, 7.253, 4.649], [10.148, 10.647, 2.125], [0.581, 10.92, 8.201], [3.735, 1.979, 3.969], [8.688, 4.57, 2.855], [0.733, 9.593, 0.125], [2.931, 8.156, 6.764], [7.282, 6.696, 10.631], [2.723, 0.153, 6.019], [8.067, 7.169, 7.369], [6.435, 4.536, 7.979], [1.467, 5.249, 7.016], [5.091, 7.032, 8.391], [9.651, 4.905, 5.419], [2.187, 6.962, 9.449], [3.65, 5.073, 3.492], [8.017, 1.693, 2.132], [3.294, 0.142, 1.049], [0.733, 1.956, 2.781], [5.481, 10.748, 6.427], [6.406, 2.433, 5.173], [1.978, 10.184, 3.231], [9.366, 7.671, 4.974], [4.807, 8.842, 0.544], [10.854, 7.241, 8.122], [6.506, 2.005, 8.263], [6.747, 7.634, 3.032], [5.566, 10.666, 3.286], [0.915, 1.962, 0.135], [5.882, 0.975, 0.502], [1.229, 3.102, 8.645], [8.437, 10.523, 7.259], [8.798, 0.86, 10.182], [1.55, 4.858, 0.037], [9.979, 7.896, 2.171], [4.337, 5.668, 5.988], [4.425, 5.788, 0.594], [9.512, 2.302, 7.831], [3.978, 4.37, 9.05], [9.508, 4.902, 9.369], [3.826, 1.558, 9.037], [6.287, 10.01, 8.963], [9.068, 1.802, 4.728], [4.052, 8.44, 3.987], [6.91, 3.812, 10.55], [5.634, 3.44, 2.483], [6.833, 5.133, 4.968], [3.934, 2.916, 6.541], [7.85, 9.866, 4.486], [6.105, 8.249, 5.885], [9.54, 8.705, 9.911]], "Zn": [[4.457, 1.165, 5.606], [8.385, 10.057, 9.235], [1.234, 3.508, 1.602], [2.006, 3.333, 6.85], [8.118, 3.601, 5.086], [0.034, 3.833, 4.502], [2.543, 0.441, 7.943], [9.804, 1.568, 2.901], [3.475, 6.669, 4.543], [8.056, 8.785, 6.272]]}}, "structure_relaxed_by_dft": {"cubic_cell_side_angstrom": 10.881, "positions_angstrom": {"Ga": [[4.264, 4.486, 1.871], [9.87, 9.187, 0.742], [5.916, 8.954, 4.16], [2.693, 6.355, 0.203], [4.941, 3.008, 8.067], [7.629, 0.634, 0.688], [6.716, 0.333, 7.559]], "In": [[2.067, 9.14, 5.158], [10.701, 6.486, 6.125], [4.713, 8.945, 7.485], [8.153, 6.251, 3.84], [1.209, 0.274, 1.355], [8.822, 6.84, 9.163], [3.44, 9.084, 2.096], [7.494, 3.804, 1.547], [0.602, 5.165, 9.009], [6.286, 6.198, 6.642], [1.156, 8.833, 8.994], [4.904, 3.895, 4.735], [9.748, 9.333, 3.748], [2.699, 2.971, 10.118], [7.176, 0.894, 4.088], [4.6, 1.451, 2.123], [4.602, 10.629, 10.229], [1.843, 1.13, 4.353], [10.659, 1.611, 9.332], [3.206, 6.188, 7.64], [10.101, 0.822, 6.408], [5.704, 5.499, 9.769], [8.001, 3.322, 8.85], [6.631, 8.094, 1.015], [0.595, 6.612, 2.682]], "O": [[2.22, 7.381, 1.638], [3.29, 3.034, 1.236], [0.765, 2.359, 5.66], [0.728, 4.651, 3.046], [7.949, 9.698, 0.883], [0.102, 10.244, 5.175], [3.211, 9.751, 8.893], [1.301, 7.19, 4.614], [10.103, 10.626, 2.09], [0.575, 0.024, 8.15], [3.741, 1.995, 3.955], [8.827, 4.982, 2.414], [0.747, 9.56, 0.073], [2.812, 8.14, 6.822], [7.24, 6.698, 10.549], [2.734, 0.121, 5.987], [8.091, 7.053, 7.286], [6.426, 4.487, 7.922], [1.426, 5.215, 6.973], [5.068, 7.0, 8.336], [9.562, 4.847, 5.384], [2.179, 6.913, 9.422], [3.64, 5.039, 3.457], [8.009, 1.771, 2.139], [3.287, 0.143, 1.052], [0.757, 1.93, 2.776], [5.457, 10.662, 6.378], [6.376, 2.376, 5.275], [1.949, 10.136, 3.216], [9.335, 7.624, 4.93], [4.783, 8.803, 0.552], [10.81, 7.206, 8.099], [6.471, 1.959, 8.263], [6.696, 7.615, 3.029], [5.552, 10.657, 3.284], [0.907, 1.965, 0.135], [5.855, 0.997, 0.494], [1.225, 3.103, 8.623], [8.42, 10.462, 7.238], [8.742, 0.968, 10.116], [1.534, 4.847, 0.088], [9.943, 7.891, 2.134], [4.309, 5.654, 5.938], [4.438, 5.796, 0.592], [9.453, 2.325, 7.742], [3.944, 4.372, 9.005], [9.466, 4.849, 9.359], [3.81, 1.558, 9.003], [6.258, 9.956, 8.929], [9.052, 1.811, 4.732], [4.012, 8.419, 4.012], [6.827, 3.797, 10.531], [5.681, 3.45, 2.517], [6.821, 5.045, 4.921], [3.906, 2.908, 6.508], [7.828, 9.842, 4.463], [6.094, 8.201, 5.878], [9.48, 8.673, 9.855]], "Zn": [[4.454, 1.154, 5.592], [8.315, 10.041, 9.247], [1.249, 3.494, 1.626], [1.99, 3.317, 6.822], [8.061, 3.525, 5.42], [0.003, 3.746, 4.536], [2.538, 0.464, 7.897], [9.787, 1.56, 2.901], [3.391, 6.618, 4.484], [8.053, 8.726, 6.252]]}}, "run_times": ["r²SCAN response to a field in our DFT code, 3 runs (100 atoms): 26 to 36 s each on one H100."]}